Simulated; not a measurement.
{"formula": "Fe2CoPt5", "space_group": "Pbam", "property": "Bader charges", "method": {"name": "r²SCAN, with Bader's analysis of the density", "program": "our DFT code", "known_error": "In our tests on over 100 crystals, our DFT code's and VASP's mean charges of an element differed by 0.01 e in the median, and by about 0.3 e at most, in perchlorates, where our DFT code's match a calculation with all the electrons."}, "notes": ["Sites are numbered by element in the order of the structure's list, and are given only where an element's atoms differ by 0.05 e or more.", "A Bader charge is not an oxidation state: in a salt it's usually smaller, and in an alloy it also counts how the atoms share the space.", "Our own script averages the atoms' charges, and gives any maximum of the density on a bond between two like atoms of a non-metal or metalloid to those atoms.", "Electrons between the atoms, as in an electride, count as an atom's unless the density has a maximum there.", "The values leave out spin–orbit coupling.", "The remaining notes are on the crystal's structure and ground state.", "r²SCAN can give a metal moments that are too large, or that the real one lacks, and can choose the wrong order."], "structure": {"cell": {"a": 5.431, "b": 10.882, "c": 3.839}, "sites": [["Fe", "4g", 0.2479, 0.1219, 0], ["Co", "2b", 0, 0, 0.5], ["Pt", "2d", 0, 0.5, 0.5], ["Pt", "4g", 0.2398, 0.8807, 0], ["Pt", "4h", 0.0094, 0.2451, 0.5]], "relaxed_in": "r²SCAN", "starting_structure": "a calculated one from the Alexandria database"}, "values": {"mean_charges_e": {"Fe": 0.96, "Co": 0.5, "Pt": -0.48}, "charges_of_unlike_sites_e": {"Pt1": -0.51, "Pt2": -0.52, "Pt3": -0.44}, "mean_basin_volumes_Å3": {"Fe": 9.6, "Co": 10.3, "Pt": 16.8}}, "ground_state": {"method": "r²SCAN", "program": "our DFT code", "energy_above_hull_meV_per_atom": 0, "magnetic_order": "ferromagnetic"}, "run_times": {"this_property": ["Our DFT code, r²SCAN single point with Bader charges (16 atoms, 448 k-points, spin-polarised): 2.0 min on 16 vCPUs (Intel Xeon)."]}}